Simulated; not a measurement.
{"formula": "PtOF2", "space_group": "Pca2_1", "property": "point defect", "of": {"defect": "Cl on O's site"}, "method": {"name": "HSE06 supercell at one k-point, with the atoms held where r²SCAN+rVV10 left them after a search in PBEsol, and corrected for its size", "program": "VASP 6.6.1, with our DFT code for the band gap and the permittivities, and pydefect 0.10.1 for the correction"}, "notes": ["Charges from +1 to −1 were calculated, in a supercell of 64 atoms whose images lie 9.8 Å apart. There, at one mean-value k-point, away from Γ, VASP relaxed eleven defect structures with PBEsol, and then, with r²SCAN+rVV10, the best at each charge that the defect held. A relaxation stops, often at its first step in the second functional, once it is predicted to gain under 4 meV more in the first or 8 meV in the second, and that gain is counted. One that runs out of steps may have up to 50 meV left. The size correction (after Kumagai and Oba) uses a static permittivity of 4.4 to 8.6 by axis.", "Only the nearest neighbours are listed, so longer bonds may be left out.", "In such a compound of Pt, HSE06's gap may be too wide as well as too narrow, and the levels' depths err with it.", "The remaining notes are on the crystal's structure and ground state.", "With spin–orbit coupling a gap in r²SCAN+rVV10 is usually too narrow, so it needn't be nearer the real one than the gap without."], "caution": "Some of these results are doubtful; see the notes after them.", "values": {"host_band_gap_eV": 2.42, "stable_charges": [1, 0], "further_charges_may_be_stable": true, "transition_levels": [{"charges": "+1/0", "above_valence_band_eV": 1.62, "below_conduction_band_eV": 0.79}]}, "structure": {"cell": {"a": 4.895, "b": 7.478, "c": 4.938}, "sites": [["Pt", "4a", 0.007, 0.1625, 0], ["O", "4a", 0.1461, 0.0721, 0.3508], ["F", "4a", 0.1541, 0.3816, 0.1218], ["F", "4a", 0.1644, 0.7339, 0.1675]], "relaxed_in": "r²SCAN+rVV10", "starting_structure": "a calculated one from the Open Quantum Materials Database"}, "ground_state": {"method": "r²SCAN+rVV10", "program": "our DFT code", "energy_above_hull_meV_per_atom": 40, "magnetic_order": "none"}, "notes_on_the_results": {"notes": ["VASP then ran HSE06 on three of the defect's structures and on the perfect cell, with the atoms held. Those are the states that were stable in r²SCAN or might become so, and the hybrid hasn't tested any other charge. The valence-band top is the perfect cell's highest level, moved by r²SCAN's step from its k-point to the true top, and the gap of 2.4 eV is HSE06's by our DFT code. These values leave out spin–orbit coupling, which narrows the ground state's gap by 0.18 eV.", "As the Fermi level rises through the gap, the defect's charge goes from +1 to 0. (+1/0) lies 1.62 eV above the valence-band top and 0.79 eV below the conduction-band bottom. No negative state was found to be stable in the gap (though the crossing (0/−1) lies only 0.11 eV inside the conduction band).", "Counting from the valence-band top, the study from r²SCAN+rVV10's energies, in the same gap, has (+1/0) at 1.57 eV.", "At a charge of +1, it has 3 Pt at 2.19 to 2.27 Å, 2 F at 2.53 to 2.66 Å and 2 O at 2.67 Å, where O had 3 Pt at 1.97 to 2.04 Å, 2 F at 2.58 to 2.62 Å and 2 O at 2.67 Å. At a charge of 0, with one unpaired electron and 63% of the atoms' spin on two Pt, it has 3 Pt at 2.21 to 2.26 Å, 2 F at 2.57 to 2.69 Å and 1 O at 2.69 Å, where O had 3 Pt at 1.97 to 2.04 Å, 2 F at 2.58 to 2.62 Å and 1 O at 2.67 Å.", "At a charge of −1 the extra electrons spread widely from each of the search's usual starting structures that settled in PBEsol, whose conduction band lies too low. So four distorted starting structures were relaxed again at a k-point where that band lies 0.17 eV higher. None gave a settled structure with those electrons localised in the gap. A DX centre isn't ruled out.", "The remaining notes are on the crystal's structure and ground state.", "In our tests on compounds of Rh, Ir, Pd, Pt or Au with oxygen or a halogen, so narrow a gap in r²SCAN+rVV10 was typically 45 to 65% narrower than HSE06's, which may itself be too wide."], "on_the_method": {"known_error": "Twenty donors' levels were 0.13 eV from measured ones on average, but the eight deeper than 0.1 eV were 0.3 off and the worst 1.2."}}, "run_times": {"this_property": ["Our DFT code, r²SCAN single point, 2 runs (16 atoms): 10 s (75 k-points) and 19 s (216 k-points) on 4 vCPUs (AMD EPYC).", "Our DFT code, r²SCAN single point with band energies (16 atoms, 75 k-points, bands at 95 k-points): 14 s on 16 vCPUs (AMD EPYC).", "Our DFT code, r²SCAN single point with band energies (16 atoms, 75 k-points, bands at 28 k-points): 15 s on 4 vCPUs (AMD EPYC).", "Our DFT code, HSE06 single point with band energies (16 atoms, 96 k-points, bands at 1 k-point): 93 s on 16 vCPUs (AMD EPYC).", "Our DFT code, r²SCAN single point with band energies (16 atoms, 96 k-points, bands at 4 k-points): 16 s on 4 vCPUs (AMD EPYC).", "Our DFT code, r²SCAN DFPT Γ-point phonons, permittivity and Born charges with their ground state (16 atoms, 150 k-points, further k-points of its own for the field's response): 90 s on 16 vCPUs (AMD EPYC).", "pydefect, finite-size charge corrections, 13 runs: 2 to 3 s each on 4 vCPUs, summing to 28 s.", "Its runs, timed or not, include those on the perfect crystal, and the semilocal search for the defect's structures."]}}